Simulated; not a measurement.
{"formula": "Pd7SnTe2", "space_group": "I4/mmm", "property": "orbital make-up of the electronic states", "method": {"name": "r²SCAN, with Löwdin's projections of the states", "program": "our DFT code", "known_error": "In our tests on 61 crystals, our DFT code and VASP agreed within 0.05 eV on a centre and 1 point on a share nine times in ten, but another choice of orbitals often changes a share by 10 to 60% of itself, and typically moves a centre by 0.1 eV, or by 0.3 for an early metal's d and 0.7 for a metal's p."}, "notes": ["Our DFT code projects the states on free atoms' orbitals, made orthogonal by Löwdin's method, and our own script averages over energy, so counts and shares are approximate.", "A shell's centre is the mean energy of the middle 80% of its filled states, over all its element's atoms, and its marks are the means around their 10% and 90% points. Its count includes its share of the bonds, so a formally empty shell has one too.", "Energies are from the Fermi level, and states are counted down to −12 eV, or −17 for Sn 5s, Sn 5p, Te 5s and Te 5p. A shell may have gaps between its marks, so its centre is a mean and needn't be a level. Weight in a distant band can pull a mark far out, and the centre too.", "Densities of states are of both spins, and are converged to about 5%, except beside narrow peaks and in dips. Those at the Fermi level are averaged over about 0.1 eV, so beside a steep edge they take in its tail.", "The rest of the states lies in shells that aren't named, such as most elements' outer s, or in no orbital, as between the atoms. Most metals' empty p shells aren't projected on, so their neighbours' counts and shares take in part of that weight.", "These states are calculated without spin–orbit coupling, which would split Sn 5p and Te 5p."], "structure": {"cell": {"a": 4.204, "c": 20.814}, "sites": [["Pd", "2a", 0, 0, 0], ["Pd", "4d", 0, 0.5, 0.25], ["Pd", "8g", 0, 0.5, 0.0883], ["Sn", "2b", 0, 0, 0.5], ["Te", "4e", 0, 0, 0.1684]], "relaxed_in": "r²SCAN", "starting_structure": "a calculated one from the Alexandria database"}, "values": {"filled_shells": {"Pd 4d": {"electrons_per_atom": 9.3, "centre_eV": -3.04, "lower_mark_eV": -5.0, "upper_mark_eV": -1.4}, "Sn 5s": {"electrons_per_atom": 1.4, "centre_eV": -8.18, "lower_mark_eV": -9.5, "upper_mark_eV": -1.8}, "Sn 5p": {"electrons_per_atom": 2.5, "centre_eV": -4.19, "lower_mark_eV": -6.0, "upper_mark_eV": -0.9}, "Te 5s": {"electrons_per_atom": 1.7, "centre_eV": -12.92, "lower_mark_eV": -13.4, "upper_mark_eV": -7.0}, "Te 5p": {"electrons_per_atom": 4.1, "centre_eV": -4.89, "lower_mark_eV": -6.5, "upper_mark_eV": -0.8}}, "states_at_the_fermi_level_per_eV_per_atom": 0.46, "mean_states_per_eV_per_atom_in_ranges_from_the_fermi_level": {"−1.5 to 0 eV": 0.61, "−0.3 to 0 eV": 0.54, "0 to 0.3 eV": 0.48, "0 to 1.5 eV": 0.41}, "shares_at_the_fermi_level_percent": {"Pd 4d": 53, "Te 5p": 24, "Sn 5p": 11, "Te 5s": 2, "Sn 5s": 1, "the rest": 9}, "states_at_the_fermi_level_per_eV_per_atom_of_its_element": {"Pd 4d": 0.35, "Sn 5s": 0.044, "Sn 5p": 0.5, "Te 5s": 0.041, "Te 5p": 0.54}}, "ground_state": {"method": "r²SCAN", "program": "our DFT code", "energy_above_hull_meV_per_atom": 57, "magnetic_order": "none"}, "notes_on_the_results": {"notes": ["Within 1.5 eV of the Fermi level the density of states, per eV and atom and averaged over about 0.1 eV, is highest (0.99) at −1.30 eV. Within 1.5 eV of the Fermi level it is lowest (0.31) at the upper end of that range."]}, "run_times": {"this_property": ["Our DFT code, r²SCAN single point with density of states (10 atoms, 9×9×9 k-mesh, 16×16×16 k-mesh for the density of states): 27 s on 16 vCPUs (AMD EPYC)."]}}